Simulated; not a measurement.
{"material": "amorphous SiO₂/largely crystalline HfO₂ with an oxide layer of 50% Sm and 50% Sr", "family": "dipole layers between amorphous silica and largely crystalline hafnia", "design": {"dopant": "Sm", "codopant": "Sr", "share": 50}, "added_cations_1e14_per_cm2": {"Sm": 3.63, "Sr": 3.63}, "method": "Learned potentials made this structure. NEP89 quenched the two films, and PET-MAD relaxed them, and then, with every mass set to 25 u, melted the middle of the stack at 5000 K, held it at 3200 K for 4.5 ps, cooled it to 1400 K in 9 ps and then to 100 K, and relaxed it. r²SCAN in our DFT code at 500 eV (PAW, Γ point, dipole correction) then relaxed it for up to 12 steps, towards 0.12 eV/Å. Atoms tagged 0 stayed where the potentials put them, and those tagged 2 moved as one body. The undoped stacks' and crystalline oxides' values were calculated beforehand in our DFT code, with the same PAW files. A threshold shift is the vacuum step of a blank, which is the same stack with a layer of HfO₂, less this stack's. The learned potential is poor for open 4f shells, so it melted Y in place of Sm, and only the DFT relaxation tells the two apart. There Sm is trivalent, with its 4f electrons held in the core, so their levels are left out of the gap.", "check_against_measurements": "This method missed its check: for six elements, differences between mean shifts were 0.32 V off, where 0.25 was allowed and predicting no change gives 0.44. That supports a large change's direction, and not its size. The other quantities are unchecked. No measured shift was compared for Sm. Measured with Sr alone, in other stacks: the most negative of five caps of unknown dose (Kirsch et al., Applied Physics Letters, 2008), whose shifts were 0.25 to 0.6 V in size (Sivasubramani et al., VLSI Symposium 2007).", "limits": "There is no silicon channel, gate metal or fixed charge, and the layer was put at the interface by hand. The potentials have no explicit long-range electrostatics. PET-MAD's energies favour large dipoles more than r²SCAN's do, so it probably exaggerates differences between layers. The slab's free faces can set its gap. The melt's height is fixed by an assumed volume for each oxide, which the added thickness mostly repeats.", "note": "This is one small glass. Its step scatters from glass to glass by 0.6 to 1.2 V, depending on the layer, so only the mean of many is a prediction. A state's shares are as our DFT code divides it among the atoms, and another division would give other shares.", "caution": "Some of these results are doubtful; see the notes after them.", "zero_of_the_shifts": "The blank only adds HfO₂ to HfO₂, which should shift nothing, yet its vacuum step lies 0.26 ± 0.05 V from that of the stack with no layer, for an unknown cause. So the zero of these shifts is unsure by about that much, and those from the blank were mostly more negative than the measured ones.", "threshold_shift_of_all_cells_V": {"mean": -0.923, "standard_error": 0.067, "cells": 128, "mean_from_the_stack_with_no_layer": -0.659}, "r2SCAN": {"vacuum_step_hafnia_less_silica_eV": -0.756, "slab_gap_eV": 4.363, "highest_filled_state_shares": {"Si": 0.02, "O": 0.95, "Hf": 0.02, "Sr": 0.01, "Sm": 0.0}, "lowest_empty_state_shares": {"Si": 0.01, "O": 0.52, "Hf": 0.41, "Sr": 0.02, "Sm": 0.04}, "threshold_shift_V": -0.937, "largest_force_left_eV_per_angstrom": 0.23, "dopants": {"Sm": {"effective_coordination_number": 5.55, "oxygen_bond_angstrom": 2.371, "share_of_its_oxygens_on_Si": 0.28, "share_of_its_oxygens_on_Hf": 0.78}, "Sr": {"effective_coordination_number": 4.67, "oxygen_bond_angstrom": 2.486, "share_of_its_oxygens_on_Si": 0.82, "share_of_its_oxygens_on_Hf": 0.24}}, "Si_O_Si_bridges": 42, "oxygens_on_one_Si": 12, "O_O_bonds": 0}, "structure_from_the_learned_potentials": {"cell_angstrom": [10.5, 10.5, 29.0], "elements": "Si O O O O O Si O O O O O Si Si O Si O O O Si O O O Si O Si Si Si O O Si Si O Si Si Si O O O Si Si O Si O O Si O O O O O Si O Si O O O O Si O Si O Si O O O O O O O O O O O O O O O Hf Hf O O O O O Hf Hf Hf Hf O O O O O O O Hf O Hf Hf O Hf O Hf Hf O O O O O Hf O O O O O O Hf O O O Hf O O Hf Hf O Hf O O Hf O Hf Hf O Hf O O O O O O Hf Hf Sr Sm Sr O O Sr O Sr Sm O O Sm O O Sm O O O", "tags": "110111110011111110000100100001110110001000001000001010101010001011100111111222121221212111212211212222212221112112122112121111122212212211122211111111111111111111", "positions_angstrom": [[9.343, 1.224, 11.523], [4.18, 5.43, 12.172], [5.498, 1.942, 7.639], [3.937, 6.686, 15.266], [8.442, 2.36, 12.218], [3.174, 7.557, 10.337], [2.358, 6.646, 9.26], [1.777, 4.047, 12.181], [8.62, 5.064, 6.539], [3.021, 6.167, 7.845], [0.005, 0.727, 12.583], [7.711, 4.781, 11.858], [2.59, 7.908, 11.855], [8.24, 3.747, 13.068], [4.112, 2.8, 12.25], [6.323, 3.302, 15.637], [8.183, 7.198, 11.058], [2.45, 4.68, 5.636], [6.457, 4.384, 7.868], [3.416, 8.642, 6.1], [3.221, 0.674, 7.279], [8.265, 5.547, 9.121], [1.993, 8.897, 6.896], [6.089, 3.212, 6.816], [1.487, 6.694, 12.208], [8.752, 9.887, 7.161], [2.376, 6.126, 6.33], [6.188, 8.374, 7.651], [5.011, 3.895, 5.813], [4.09, 1.676, 9.739], [3.363, 4.19, 12.656], [3.936, 1.473, 11.359], [9.232, 0.253, 5.861], [8.55, 5.702, 10.728], [1.137, 5.291, 11.391], [0.744, 7.982, 7.422], [3.233, 3.182, 7.631], [9.786, 8.64, 7.333], [1.031, 7.558, 8.946], [7.53, 5.58, 7.655], [8.826, 3.444, 6.44], [0.48, 1.343, 7.479], [0.002, 1.269, 5.919], [3.533, 9.895, 5.069], [1.898, 5.285, 9.96], [3.462, 3.5, 6.032], [7.404, 2.807, 5.969], [4.726, 8.61, 7.033], [8.807, 0.345, 8.48], [3.287, 2.171, 5.125], [5.17, 4.434, 15.877], [3.953, 1.818, 8.18], [8.464, 10.432, 11.264], [2.821, 0.724, 5.672], [2.401, 1.016, 11.517], [9.991, 2.781, 5.512], [5.047, 0.429, 11.779], [9.069, 2.975, 7.982], [3.751, 5.084, 15.478], [6.768, 6.92, 7.233], [9.789, 1.638, 8.539], [0.836, 6.633, 6.492], [1.523, 0.141, 12.522], [7.237, 9.408, 6.987], [3.78, 8.321, 12.809], [10.068, 1.792, 10.127], [7.723, 7.454, 13.88], [3.229, 7.18, 5.419], [1.272, 0.677, 5.158], [10.075, 5.236, 11.074], [7.042, 3.593, 14.202], [6.115, 8.593, 9.217], [1.711, 3.732, 18.635], [9.111, 5.316, 20.15], [4.393, 2.506, 17.89], [10.172, 5.382, 23.881], [2.115, 5.387, 23.921], [7.683, 3.639, 22.113], [2.548, 1.976, 18.102], [0.967, 0.132, 23.501], [7.125, 0.595, 18.17], [10.209, 3.631, 21.924], [2.116, 8.881, 23.921], [9.03, 7.197, 18.286], [4.916, 5.393, 23.862], [10.473, 0.193, 19.909], [3.547, 8.886, 22.386], [0.068, 3.731, 19.867], [2.559, 5.531, 18.671], [3.792, 8.621, 20.273], [4.918, 1.893, 23.864], [1.092, 9.004, 19.778], [10.209, 7.133, 21.925], [4.958, 7.138, 21.904], [1.349, 1.584, 19.77], [2.538, 5.062, 16.586], [8.8, 5.389, 22.409], [6.438, 5.649, 19.224], [8.799, 1.889, 22.408], [0.967, 7.134, 23.503], [7.685, 7.141, 22.113], [6.208, 0.141, 23.496], [4.917, 8.891, 23.86], [2.725, 8.845, 18.569], [0.968, 3.633, 23.503], [2.429, 0.133, 22.103], [4.957, 3.636, 21.908], [5.731, 1.773, 15.615], [10.365, 8.521, 14.944], [3.8, 5.544, 20.213], [6.209, 3.64, 23.496], [9.501, 1.845, 15.986], [3.961, 7.15, 18.082], [7.357, 5.391, 23.925], [9.582, 3.792, 18.042], [2.431, 3.636, 22.106], [10.172, 8.89, 23.88], [8.028, 9.129, 18.345], [6.257, 8.374, 18.698], [2.119, 1.883, 23.92], [7.802, 8.797, 16.429], [6.209, 7.141, 23.493], [9.034, 8.961, 20.228], [1.627, 1.93, 16.396], [5.152, 7.062, 19.857], [8.764, 7.283, 15.464], [1.362, 7.087, 18.178], [3.548, 1.886, 22.389], [7.36, 1.892, 23.931], [7.681, 0.143, 22.114], [8.001, 5.317, 18.183], [7.357, 8.892, 23.926], [3.547, 5.388, 22.388], [5.302, 0.781, 17.361], [2.428, 7.136, 22.101], [8.799, 8.892, 22.407], [1.884, 9.234, 16.737], [1.087, 5.544, 20.135], [9.588, 4.08, 13.864], [4.956, 0.139, 21.907], [10.177, 1.883, 23.877], [10.207, 0.13, 21.921], [10.408, 7.182, 19.78], [8.653, 1.946, 17.722], [5.882, 7.026, 12.007], [0.508, 0.084, 15.718], [4.463, 10.388, 14.051], [9.708, 0.06, 18.017], [3.536, 0.172, 18.363], [9.484, 8.532, 12.385], [7.278, 3.386, 17.011], [6.568, 0.225, 9.912], [1.568, 7.271, 15.828], [4.985, 9.648, 16.265], [10.334, 5.925, 15.847], [5.627, 7.616, 16.511], [9.21, 1.958, 19.986], [7.355, 6.146, 16.504], [0.265, 3.766, 15.623], [2.019, 0.128, 14.04], [1.453, 9.144, 11.851], [3.086, 4.196, 14.292]]}, "structure_after_r2SCAN": {"cell_angstrom": [10.5, 10.5, 29.0], "elements": "Si O O O O O Si O O O O O Si Si O Si O O O Si O O O Si O Si Si Si O O Si Si O Si Si Si O O O Si Si O Si O O Si O O O O O Si O Si O O O O Si O Si O Si O O O O O O O O O O O O O O O Hf Hf O O O O O Hf Hf Hf Hf O O O O O O O Hf O Hf Hf O Hf O Hf Hf O O O O O Hf O O O O O O Hf O O O Hf O O Hf Hf O Hf O O Hf O Hf Hf O Hf O O O O O O Hf Hf Sr Sm Sr O O Sr O Sr Sm O O Sm O O Sm O O O", "tags": "110111110011111110000100100001110110001000001000001010101010001011100111111222121221212111212211212222212221112112122112121111122212212211122211111111111111111111", "positions_angstrom": [[9.332, 1.281, 11.503], [4.258, 5.208, 11.875], [5.498, 1.942, 7.639], [4.763, 6.523, 14.742], [8.598, 2.464, 12.273], [3.149, 7.541, 10.36], [2.36, 6.605, 9.27], [1.792, 4.035, 12.283], [8.62, 5.064, 6.539], [3.021, 6.167, 7.845], [-0.01, 0.667, 12.494], [7.76, 4.818, 11.875], [2.473, 7.885, 11.822], [8.44, 3.87, 13.073], [4.015, 2.56, 12.251], [6.731, 3.287, 15.69], [8.15, 7.204, 11.099], [2.45, 4.68, 5.636], [6.457, 4.384, 7.868], [3.416, 8.642, 6.1], [3.221, 0.674, 7.279], [8.254, 5.574, 9.12], [1.993, 8.897, 6.896], [6.089, 3.212, 6.816], [1.435, 6.643, 12.205], [8.752, 9.887, 7.161], [2.376, 6.126, 6.33], [6.188, 8.374, 7.651], [5.011, 3.895, 5.813], [4.193, 1.666, 9.726], [3.45, 4.057, 12.548], [3.822, 1.303, 11.264], [9.232, 0.253, 5.861], [8.555, 5.733, 10.714], [1.128, 5.232, 11.402], [0.744, 7.982, 7.422], [3.233, 3.182, 7.631], [9.786, 8.64, 7.333], [1.024, 7.505, 8.94], [7.53, 5.58, 7.655], [8.826, 3.444, 6.44], [0.48, 1.343, 7.479], [0.002, 1.269, 5.919], [3.533, 9.895, 5.069], [1.948, 5.236, 9.998], [3.462, 3.5, 6.032], [7.404, 2.807, 5.969], [4.726, 8.61, 7.033], [8.807, 0.345, 8.48], [3.287, 2.171, 5.125], [5.531, 4.343, 15.964], [3.953, 1.818, 8.18], [8.338, 10.57, 11.272], [2.821, 0.724, 5.672], [2.251, 0.98, 11.152], [9.991, 2.781, 5.512], [4.825, 0.176, 11.733], [9.069, 2.975, 7.982], [4.29, 5.072, 15.27], [6.768, 6.92, 7.233], [9.789, 1.638, 8.539], [0.836, 6.633, 6.492], [1.509, 0.136, 12.3], [7.237, 9.408, 6.987], [3.456, 8.167, 13.034], [10.072, 1.812, 10.117], [7.857, 7.483, 14.033], [3.229, 7.18, 5.419], [1.272, 0.677, 5.158], [10.088, 5.204, 10.98], [7.3, 3.698, 14.229], [6.116, 8.588, 9.208], [2.243, 3.829, 18.204], [9.754, 5.369, 19.982], [4.982, 2.471, 17.854], [10.821, 5.45, 23.652], [2.764, 5.456, 23.692], [8.332, 3.708, 21.884], [3.101, 2.029, 17.886], [1.616, 0.2, 23.272], [7.708, 0.601, 18.057], [10.859, 3.7, 21.695], [2.766, 8.95, 23.692], [9.636, 7.228, 18.163], [5.566, 5.462, 23.633], [11.131, 0.27, 19.707], [4.197, 8.955, 22.157], [0.728, 3.775, 19.639], [3.155, 5.599, 18.411], [4.37, 8.676, 19.988], [5.568, 1.961, 23.635], [1.72, 9.115, 19.507], [10.858, 7.202, 21.696], [5.607, 7.207, 21.675], [1.926, 1.782, 19.598], [3.075, 5.347, 16.296], [9.449, 5.458, 22.18], [7.061, 5.725, 19.155], [9.449, 1.958, 22.179], [1.617, 7.203, 23.274], [8.334, 7.21, 21.884], [6.857, 0.21, 23.267], [5.566, 8.959, 23.631], [3.304, 8.805, 18.236], [1.618, 3.702, 23.274], [3.078, 0.202, 21.874], [5.606, 3.705, 21.679], [6.186, 1.754, 15.578], [10.775, 8.526, 14.501], [4.394, 5.612, 19.971], [6.859, 3.709, 23.267], [9.971, 1.955, 15.86], [4.581, 7.157, 17.795], [8.006, 5.46, 23.696], [10.142, 3.853, 17.866], [3.081, 3.705, 21.877], [10.822, 8.958, 23.651], [8.645, 9.17, 18.207], [6.854, 8.441, 18.432], [2.768, 1.951, 23.691], [8.67, 8.879, 16.275], [6.859, 7.21, 23.264], [9.684, 9.052, 20.025], [2.256, 1.847, 16.144], [5.725, 7.131, 19.608], [9.361, 7.242, 15.29], [1.956, 7.151, 18.044], [4.198, 1.954, 22.16], [8.009, 1.961, 23.702], [8.331, 0.211, 21.885], [8.613, 5.363, 18.136], [8.006, 8.961, 23.697], [4.197, 5.457, 22.159], [5.845, 0.727, 17.324], [3.078, 7.205, 21.872], [9.449, 8.96, 22.178], [2.483, 9.182, 16.334], [1.725, 5.544, 19.924], [9.8, 4.328, 13.769], [5.605, 0.208, 21.678], [10.826, 1.952, 23.648], [10.857, 0.198, 21.692], [11.072, 7.237, 19.58], [9.181, 2.011, 17.638], [5.903, 6.822, 12.246], [0.797, 0.045, 15.573], [4.529, 10.756, 14.165], [10.304, 0.158, 17.847], [3.979, 0.185, 18.113], [9.389, 8.667, 12.322], [7.741, 3.379, 16.988], [6.478, 0.208, 9.891], [2.266, 7.383, 15.059], [5.528, 9.702, 16.072], [10.986, 6.025, 15.569], [6.334, 7.647, 16.105], [9.806, 2.014, 19.798], [8.04, 6.126, 16.411], [0.817, 3.824, 15.402], [2.183, 0.266, 13.723], [1.39, 9.125, 11.676], [3.478, 4.135, 14.199]]}, "notes_on_the_results": {"known_limit": "Where our DFT code holds a lanthanide's 4f shell in the core, it uses pslibrary's PAW files with an added f projector. That projector was set by agreement with VASP, so a repeat in VASP isn't wholly independent. "}, "run_times": ["melt and quench of 2 cells with the learned potential PET-MAD, 64 runs (162 atoms): 2,085 to 5,682 s each on 4 vCPUs (AMD EPYC, Intel Xeon).", "r²SCAN relaxation in our DFT code, 128 runs (162 atoms): 158 to 825 s each on 16 vCPUs (AMD EPYC, Intel Xeon).", "HSE06 single point in our DFT code, 4 runs (162 atoms): 717 to 1,024 s each on 16 vCPUs (Intel Xeon)."]}